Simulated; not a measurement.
{"formula": "Y2CuAg3", "space_group": "P4mm", "property": "relaxed structure and formation energy", "method": {"name": "r²SCAN", "program": "dft", "known_error": "On alloys and other crystals with few anions or none in our tests, it missed measured formation enthalpies by 0.05 eV per atom and volumes by 1.5% on average. Its competing phases and elements may have used any of our builds. Put on one zero, their energies agreed within 0.13 meV per atom in nine of ten, but about one magnetic run in fifty ended in another state."}, "notes": ["A learned potential took the relaxation's first steps, and DFT finished it. No distortion of lower symmetry was looked for, except any that an order of spins or orbitals brings, so the crystal may be unstable against one.", "The hull is built from a list of measured and predicted phases of these elements, in the same method. Most of those were relaxed by a learned potential and then loosely by DFT, which in a few left the potential's cell as it was.", "In our tests the cohesive energies of 22 transition metals missed by 0.4 eV per atom on average, and a compound carries its elements' errors in proportion.", "The states at the Fermi level are averaged over about 0.1 eV.", "A label such as Y1 counts that element's sites, in the structure's order.", "The formation energy is relative to hcp Y (ferromagnetic in r²SCAN, unlike the real metal; the moments lower that metal by about 40 meV per Y atom), fcc Cu and fcc Ag.", "Our list of phases has no other structure of this formula, so none was compared."], "values": {"formation_energy_eV_per_atom": -0.254, "energy_above_hull_meV_per_atom": 44, "cohesive_energy_eV_per_atom": 3.71, "band_gap_eV": 0.0, "states_at_fermi_level_per_eV_per_atom": 0.38, "unenhanced_sommerfeld_coefficient_mJ_per_K2_per_mol_of_atoms": 0.89, "density_g_per_cm3": 7.69, "volume_Å3_per_atom": 20.34, "magnetic_order": "none", "dimensions_of_bonding": 3, "is_polar": true, "nearest_neighbours_Å": {"Y–Ag": 2.87, "Cu–Ag": 2.94, "Ag–Ag": 2.96, "Y–Cu": 2.97}, "neighbours": {"Y1": "1 Cu at 2.97 Å, 9 Ag (4 at 3.02, 4 at 3.06 and 1 at 3.08 Å) and 4 Y at 3.65 Å", "Y2": "6 Ag (1 at 2.87, 4 at 3.05 and 1 at 3.07 Å), 4 Cu at 2.97 Å and 4 Y at 3.65 Å", "Cu": "5 Ag (4 at 2.94 and 1 at 3.09 Å) and 5 Y at 2.97 Å", "Ag1": "4 Ag at 2.96 Å, 5 Y (4 at 3.05 and 1 at 3.08 Å) and 1 Cu at 3.09 Å", "Ag2": "5 Y (1 at 2.87 and 4 at 3.02 Å), 4 Cu at 2.94 Å and 1 Ag at 3.21 Å", "Ag3": "5 Ag (4 at 2.96 and 1 at 3.21 Å) and 5 Y (4 at 3.06 and 1 at 3.07 Å)"}, "shortest_distances_of_other_pairs_Å": {"Cu–Cu": 3.65}, "lowest_mixture_of_other_formulas": [{"formula": "YAg2", "space_group": "I4/mmm", "share_of_atoms": 0.75, "formation_energy_eV_per_atom": -0.315, "structure_is_from": "the Materials Project"}, {"formula": "YCu2", "space_group": "Imma", "share_of_atoms": 0.25, "formation_energy_eV_per_atom": -0.244, "structure_is_from": "the Materials Project"}], "energy_above_that_mixture_meV_per_atom": 44}, "structure": {"cell": {"a": 3.652, "c": 9.149}, "sites": [["Y", "1a", 0, 0, 0], ["Y", "1b", 0.5, 0.5, 0.485], ["Cu", "1a", 0, 0, 0.3247], ["Ag", "1a", 0, 0, 0.663], ["Ag", "1b", 0.5, 0.5, 0.1714], ["Ag", "1b", 0.5, 0.5, 0.8208]], "relaxed_in": "r²SCAN", "before_relaxation": {"source": "a calculated one from the Open Quantum Materials Database", "space_group": "P4mm", "cell": {"a": 3.706, "c": 9.174}, "sites": [["Y", "1a", 0, 0, 0], ["Y", "1b", 0.5, 0.5, 0.4851], ["Cu", "1a", 0, 0, 0.3274], ["Ag", "1a", 0, 0, 0.661], ["Ag", "1b", 0.5, 0.5, 0.169], ["Ag", "1b", 0.5, 0.5, 0.8225]]}}, "notes_on_the_results": {"notes": ["No lower state came from starting with parallel spins."]}, "run_times": {"relaxation_and_ground_state": ["The learned potential PET-MAD, first guess at the structure, which DFT may not use (6 atoms): 12 s on 4 vCPUs (AMD EPYC).", "r²SCAN single point, 5 runs (6 atoms): from 11 s (100 k-points, spin-polarised) to 22 s (256 k-points, spin-polarised, light settings) on 4 vCPUs (AMD EPYC), summing to 84 s.", "r²SCAN relaxation (6 atoms, 294 k-points, 4 steps): 24 s on 4 vCPUs (AMD EPYC).", "r²SCAN single point with band energies (6 atoms, 384 k-points, bands at 178 k-points): 19 s on 4 vCPUs (AMD EPYC).", "Together these used 9.3 vCPU-minutes."]}}